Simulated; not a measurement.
{"formula": "KCu2H3Se2O10", "space_group": "C2/m", "property": "magnetic ground state among collinear orders", "method": {"name": "r²SCAN", "program": "dft", "known_error": "On insulators without a U in our tests, it told rightly whether a magnet has a net moment or is an antiferromagnet in 124 of 135, missed measured ordered moments by 0.4 μB on average, and gave an order to 9 of 22 that really have none. Its competing phases and elements may have used one too. Put on one zero, their energies agreed within 0.13 meV per atom in nine of ten, but about one magnetic run in fifty ended in another state."}, "notes": ["The moments are spins alone, and a site's is that within a sphere whose radius is about 0.4 of its atom's shortest bond.", "A label such as O1 counts that element's sites, in the structure's order."], "caution": "Some of these results are doubtful; see the notes after them.", "structure": {"cell": {"a": 9.129, "b": 6.422, "c": 7.897, "beta": 117.76}, "sites": [["K", "2a", 0, 0, 0], ["Cu", "4f", 0.25, 0.25, 0.5], ["H", "2c", 0, 0, 0.5], ["H", "4i", 0.197, 0, 0.7066], ["Se", "4i", 0.4229, 0, 0.2119], ["O", "4i", 0.1508, 0, 0.5673], ["O", "4i", 0.3024, 0, 0.9829], ["O", "4i", 0.3134, 0, 0.329], ["O", "8j", 0.0412, 0.2876, 0.2709]], "relaxed_in": "r²SCAN", "starting_structure": "a calculated one from the Materials Cloud three-dimensional crystals database, as copied in the data set Massive Atomic Diversity"}, "values": {"magnetic_order": "ferromagnetic", "kind_of_order_is_decided_in_this_method": false, "net_moment_μB_per_formula_unit": 2.0, "magnetisation_T": 0.11, "site_moments_μB": {"Cu": 0.72, "O1": 0.06, "O4": 0.05}, "list_of_orders": [{"order": "spins opposed in none of the Cu–Cu pairs at 3.21 Å, none at 4.56 Å and all at 7.04 Å", "energy_meV_per_magnetic_atom": -0.2}, {"order": "parallel spins", "energy_meV_per_magnetic_atom": 0}, {"order": "spins opposed in all of the Cu–Cu pairs at 3.21 Å, all at 4.56 Å and all at 7.04 Å", "energy_meV_per_magnetic_atom": 0.3}, {"order": "spins opposed in all of the Cu–Cu pairs at 3.21 Å, all at 4.56 Å and none at 7.04 Å", "energy_meV_per_magnetic_atom": 0.4}]}, "ground_state": {"method": "r²SCAN", "program": "dft", "energy_above_hull_meV_per_atom": 0}, "notes_on_the_results": {"notes": ["By their coarse meshes of k-points, the list's energies can be several meV off.", "The lowest orders that were compared lie within 1 meV per magnetic atom of each other, so in this method the crystal would order only below about 10 K, if at all, unless other pairs of spins couple more strongly.", "The magnetic order is undecided, since the lowest states are too close to rank with confidence. One of them has opposed spins and no net moment, and the values are for another.", "No state is clearly lower than this one, of those found from 12 collinear starts. The list's distances and energies, per Cu, are from rougher runs with fewer k-points, on the structure relaxed from parallel spins. With the full k-points, and relaxed only where that promised a gain, the best other state lies 0.2 meV per Cu lower. That is so slight that parallel spins are shown by convention. In the rougher runs, an opposed order at +0.3 meV per Cu has a gap in r²SCAN that is 0.31 eV wider than parallel spins'. The list leaves out further states, from +0.6 up.", "Without a U, the gap in r²SCAN of a compound with moments on an open d shell can be several times too narrow."]}}